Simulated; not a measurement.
{"material": "amorphous SiO₂/largely crystalline HfO₂ with an oxide layer of 50% Sc and 50% Zr", "family": "dipole layers between amorphous silica and largely crystalline hafnia", "design": {"dopant": "Sc", "codopant": "Zr", "share": 50}, "added_cations_1e14_per_cm2": {"Sc": 3.63, "Zr": 3.63}, "method": "Learned potentials made this structure. NEP89 quenched the two films, and PET-MAD relaxed them, and then, with every mass set to 25 u, melted the middle of the stack at 5000 K, held it at 3200 K for 4.5 ps, cooled it to 1400 K in 9 ps and then to 100 K, and relaxed it. r²SCAN at 500 eV (PAW, Γ point, dipole correction) then relaxed it for up to 12 steps, towards 0.12 eV/Å. Atoms tagged 0 stayed where the potentials put them, and those tagged 2 moved as one body. The undoped stacks' and crystalline oxides' values were calculated beforehand in the DFT code, with the same PAW files. A threshold shift is the vacuum step of a blank, which is the same stack with a layer of HfO₂, less this stack's.", "check_against_measurements": "This method missed its check: for six elements, differences between mean shifts were 0.32 V off, where 0.25 was allowed and predicting no change gives 0.44. That supports a large change's direction, and not its size. The other quantities are unchecked. Measured with Sc alone, in other stacks: −0.05 V for a whole film of its oxide, with fixed charge taken out (Adachi et al., ECS Transactions 11(4), 157, 2007). No measured shift was compared for Zr.", "limits": "There is no silicon channel, gate metal or fixed charge, and the layer was put at the interface by hand. The potentials have no explicit long-range electrostatics. PET-MAD's energies favour large dipoles more than r²SCAN's do, so it probably exaggerates differences between layers. The slab's free faces can set its gap. The melt's height is fixed by an assumed volume for each oxide, which the added thickness mostly repeats.", "note": "This is one small glass. Its step scatters from glass to glass by 0.6 to 1.2 V, depending on the layer, so only the mean of many is a prediction. A state's shares are as the DFT code divides it among the atoms, and another division would give other shares.", "zero_of_the_shifts": "The blank only adds HfO₂ to HfO₂, which should shift nothing, yet its vacuum step lies 0.26 ± 0.05 V from that of the stack with no layer, for an unknown cause. So the zero of these shifts is unsure by about that much, and those from the blank were mostly more negative than the measured ones. This layer's mean shift is negative from the blank and positive from the stack with no layer, so the calculation doesn't show which way it moves a threshold.", "threshold_shift_of_all_cells_V": {"mean": -0.01, "standard_error": 0.059, "cells": 127, "mean_from_the_stack_with_no_layer": 0.251}, "r2SCAN": {"vacuum_step_hafnia_less_silica_eV": -2.004, "slab_gap_eV": 3.8, "highest_filled_state_shares": {"Si": 0.0, "O": 0.94, "Hf": 0.03, "Sc": 0.02, "Zr": 0.01}, "lowest_empty_state_shares": {"Si": 0.0, "O": 0.38, "Hf": 0.61, "Sc": 0.0, "Zr": 0.0}, "threshold_shift_V": 0.756, "largest_force_left_eV_per_angstrom": 2.039, "dopants": {"Sc": {"effective_coordination_number": 4.96, "oxygen_bond_angstrom": 2.059, "share_of_its_oxygens_on_Si": 0.29, "share_of_its_oxygens_on_Hf": 0.76}, "Zr": {"effective_coordination_number": 5.26, "oxygen_bond_angstrom": 2.089, "share_of_its_oxygens_on_Si": 0.41, "share_of_its_oxygens_on_Hf": 0.41}}, "Si_O_Si_bridges": 40, "oxygens_on_one_Si": 16, "O_O_bonds": 0}, "structure_from_the_learned_potentials": {"cell_angstrom": [10.5, 10.5, 29.0], "elements": "Si O O O O O O Si O Si O O Si O Si Si O O O O O O O Si O Si Si Si O Si O O Si O Si O O O Si Si O O O O O O Si Si O O O O O O Si Si O O O O O Si Si O O O O Si O Si O Si Hf O O Hf O O Hf Hf Hf O O Hf O O Hf O O O O O O Hf Hf O O Hf O O O O O O O O Hf O O Hf O O Hf Hf O O Hf O O O O O O Hf O Hf O O O Hf O O O Hf Hf Hf Hf O O O O O Hf Hf O O Sc O Sc O O O Zr Zr Zr O O O Sc O Zr O O Sc O O", "tags": "1110101010101110100110010101011000111110100101100001110011010011010000012111122211122211212122121112111211122212212212112221211112122121212122221111111111111111111111", "positions_angstrom": [[6.503, 2.821, 10.941], [3.402, 9.941, 11.347], [10.23, 7.564, 13.886], [4.388, 4.452, 6.189], [2.356, 4.296, 11.422], [7.135, 4.186, 6.122], [1.038, 0.186, 11.214], [8.097, 5.47, 6.497], [5.04, 3.451, 11.339], [2.338, 1.19, 5.933], [6.326, 1.552, 9.922], [5.652, 2.505, 7.566], [6.085, 7.685, 9.756], [7.157, 6.485, 9.958], [3.024, 0.375, 18.791], [0.326, 8.301, 8.558], [7.031, 8.987, 10.092], [5.387, 7.601, 8.166], [7.51, 8.94, 7.1], [10.018, 1.315, 13.3], [1.227, 4.917, 13.832], [2.685, 3.723, 7.901], [7.8, 0.941, 7.69], [0.966, 4.705, 12.26], [9.202, 10.196, 5.544], [3.444, 3.088, 11.22], [0.176, 9.542, 5.876], [0.091, 7.572, 12.307], [9.549, 5.746, 5.796], [3.556, 0.486, 12.612], [9.35, 8.466, 11.724], [5.148, 8.707, 5.905], [6.307, 1.23, 8.338], [0.181, 9.492, 7.49], [1.924, 9.361, 10.989], [8.746, 4.932, 13.981], [9.406, 8.28, 9.281], [5.098, 7.532, 11.071], [7.349, 5.104, 9.195], [5.132, 10.328, 6.161], [7.387, 2.508, 12.264], [1.743, 5.409, 5.961], [5.978, 4.854, 8.403], [0.264, 6.076, 11.68], [0.517, 6.892, 7.768], [3.386, 2.249, 9.813], [5.53, 7.302, 12.657], [0.481, 6.482, 6.194], [0.49, 7.967, 5.408], [2.345, 2.781, 5.476], [3.814, 0.568, 5.616], [5.154, 0.71, 12.812], [1.584, 8.672, 9.551], [10.338, 3.491, 12.04], [2.765, 4.144, 6.331], [6.256, 7.944, 6.836], [7.538, 3.866, 10.202], [8.166, 1.805, 15.152], [8.501, 5.274, 8.073], [2.972, 2.006, 12.35], [6.557, 0.323, 5.498], [7.849, 10.387, 6.429], [6.021, 10.156, 13.66], [8.943, 0.248, 10.403], [1.267, 0.123, 5.304], [0.839, 2.385, 9.465], [5.297, 0.058, 7.787], [2.272, 2.344, 8.646], [1.971, 1.234, 7.517], [5.749, 4.013, 7.012], [7.004, 6.656, 6.217], [8.635, 9.157, 10.408], [9.978, 2.076, 23.261], [4.72, 8.592, 18.143], [7.086, 5.471, 17.967], [0.716, 5.382, 19.57], [10.151, 0.424, 19.335], [3.581, 3.824, 23.688], [2.138, 7.323, 22.166], [4.729, 5.573, 23.254], [3.359, 3.755, 18.137], [8.421, 8.736, 15.474], [4.108, 5.857, 18.642], [9.977, 5.575, 23.27], [5.978, 5.574, 21.669], [6.02, 0.323, 23.635], [8.584, 4.014, 18.224], [2.048, 3.833, 20.054], [8.829, 7.326, 23.696], [9.524, 6.498, 16.145], [8.832, 0.332, 23.696], [10.048, 8.427, 17.956], [8.83, 3.824, 23.691], [4.727, 9.07, 23.26], [0.611, 9.267, 19.42], [0.728, 9.068, 21.684], [5.985, 0.075, 15.298], [8.328, 6.82, 14.382], [1.701, 7.272, 19.736], [0.772, 3.826, 23.634], [6.835, 7.317, 20.006], [4.736, 3.675, 19.662], [9.686, 3.935, 16.622], [3.256, 9.072, 21.872], [2.311, 9.533, 18.084], [6.138, 3.776, 15.179], [3.108, 7.393, 17.739], [8.508, 2.076, 21.872], [0.772, 0.325, 23.634], [7.394, 7.325, 22.163], [7.213, 3.809, 20.014], [3.58, 7.323, 23.687], [9.979, 9.074, 23.271], [5.872, 5.453, 19.574], [8.507, 9.077, 21.885], [3.252, 5.574, 21.871], [6.31, 2.108, 16.111], [0.735, 2.074, 21.679], [4.911, 2.349, 17.519], [7.055, 0.377, 20.022], [0.726, 5.578, 21.682], [3.259, 2.072, 21.878], [6.021, 3.83, 23.635], [6.015, 2.093, 19.408], [3.581, 0.321, 23.691], [6.079, 9.182, 19.492], [7.102, 7.01, 12.834], [1.382, 2.795, 15.563], [1.595, 4.891, 17.834], [7.395, 0.326, 22.168], [7.186, 8.853, 17.828], [8.506, 5.576, 21.881], [6.02, 7.32, 23.63], [8.396, 7.196, 17.628], [7.392, 3.826, 22.162], [5.027, 5.519, 15.278], [4.727, 2.073, 23.267], [1.525, 8.292, 12.128], [5.981, 2.08, 21.684], [9.406, 5.966, 18.905], [0.771, 7.326, 23.644], [5.981, 9.069, 21.677], [2.143, 3.823, 22.162], [2.144, 0.322, 22.164], [1.692, 7.085, 16.377], [2.445, 1.808, 18.246], [0.206, 8.231, 15.912], [10.017, 3.591, 19.517], [5.833, 8.558, 16.288], [7.532, 10.14, 13.151], [4.303, 7.275, 16.093], [0.249, 10.226, 15.371], [10.293, 1.598, 10.949], [8.74, 3.07, 13.569], [8.871, 10.496, 14.611], [2.826, 0.069, 13.963], [6.758, 6.768, 15.743], [3.591, 4.54, 16.246], [1.297, 1.192, 14.492], [2.079, 0.261, 20.132], [0.917, 4.676, 15.849], [4.581, 0.398, 19.272], [4.708, 6.129, 13.42], [0.732, 2.038, 19.629], [5.316, 8.681, 13.604], [7.404, 2.331, 17.83]]}, "structure_after_r2SCAN": {"cell_angstrom": [10.5, 10.5, 29.0], "elements": "Si O O O O O O Si O Si O O Si O Si Si O O O O O O O Si O Si Si Si O Si O O Si O Si O O O Si Si O O O O O O Si Si O O O O O O Si Si O O O O O Si Si O O O O Si O Si O Si Hf O O Hf O O Hf Hf Hf O O Hf O O Hf O O O O O O Hf Hf O O Hf O O O O O O O O Hf O O Hf O O Hf Hf O O Hf O O O O O O Hf O Hf O O O Hf O O O Hf Hf Hf Hf O O O O O Hf Hf O O Sc O Sc O O O Zr Zr Zr O O O Sc O Zr O O Sc O O", "tags": "1110101010101110100110010101011000111110100101100001110011010011010000012111122211122211212122121112111211122212212212112221211112122121212122221111111111111111111111", "positions_angstrom": [[6.644, 2.724, 10.96], [3.359, 9.829, 11.334], [10.119, 7.111, 13.755], [4.388, 4.452, 6.189], [2.432, 4.194, 11.294], [7.135, 4.186, 6.122], [1.036, 0.183, 11.255], [8.097, 5.47, 6.497], [5.16, 3.368, 11.282], [2.338, 1.19, 5.933], [6.373, 1.478, 9.925], [5.652, 2.505, 7.566], [6.037, 7.555, 9.722], [7.165, 6.413, 9.965], [2.541, -0.511, 18.251], [0.326, 8.301, 8.558], [6.962, 8.857, 10.078], [5.387, 7.601, 8.166], [7.51, 8.94, 7.1], [9.82, 0.92, 13.047], [1.345, 4.874, 13.662], [2.685, 3.723, 7.901], [7.8, 0.941, 7.69], [1.018, 4.53, 12.113], [9.202, 10.196, 5.544], [3.562, 3.021, 11.151], [0.176, 9.542, 5.876], [0.044, 7.328, 12.213], [9.549, 5.746, 5.796], [3.483, 0.398, 12.578], [9.248, 8.349, 11.806], [5.148, 8.707, 5.905], [6.307, 1.23, 8.338], [0.181, 9.492, 7.49], [1.849, 9.319, 10.994], [9.009, 4.649, 13.637], [9.434, 8.189, 9.338], [4.924, 7.25, 10.891], [7.366, 5.043, 9.19], [5.132, 10.328, 6.161], [7.564, 2.381, 12.228], [1.743, 5.409, 5.961], [5.978, 4.854, 8.403], [0.262, 5.889, 11.481], [0.517, 6.892, 7.768], [3.424, 2.173, 9.762], [5.219, 6.763, 12.43], [0.481, 6.482, 6.194], [0.49, 7.967, 5.408], [2.345, 2.781, 5.476], [3.814, 0.568, 5.616], [5.056, 0.373, 13.003], [1.584, 8.673, 9.53], [10.513, 3.232, 12.008], [2.765, 4.144, 6.331], [6.256, 7.944, 6.836], [7.621, 3.769, 10.134], [7.821, 0.881, 14.786], [8.501, 5.274, 8.073], [3.161, 1.966, 12.327], [6.557, 0.323, 5.498], [7.849, 10.387, 6.429], [5.641, 9.489, 13.572], [8.888, 0.096, 10.404], [1.267, 0.123, 5.304], [0.835, 2.352, 9.437], [5.297, 0.058, 7.787], [2.272, 2.344, 8.646], [1.971, 1.234, 7.517], [5.749, 4.013, 7.012], [7.004, 6.656, 6.217], [8.557, 9.028, 10.409], [9.533, 1.176, 22.795], [4.125, 7.637, 17.874], [6.526, 4.615, 17.502], [0.291, 4.472, 19.058], [9.708, -0.44, 19.007], [3.135, 2.925, 23.221], [1.692, 6.423, 21.7], [4.283, 4.673, 22.787], [2.975, 2.877, 17.653], [8.253, 8.225, 15.062], [3.612, 4.923, 18.303], [9.531, 4.675, 22.803], [5.533, 4.674, 21.202], [5.575, -0.577, 23.169], [8.069, 3.186, 17.725], [1.584, 2.937, 19.567], [8.383, 6.426, 23.23], [9.056, 5.96, 15.91], [8.386, -0.568, 23.229], [9.42, 7.637, 17.776], [8.384, 2.924, 23.225], [4.281, 8.171, 22.793], [0.162, 8.405, 19.072], [0.282, 8.168, 21.218], [5.567, -0.763, 15.204], [8.104, 6.37, 14.048], [1.27, 6.387, 19.308], [0.326, 2.927, 23.168], [6.457, 6.434, 19.508], [4.296, 2.74, 19.204], [8.883, 3.365, 16.003], [2.81, 8.172, 21.406], [1.741, 8.674, 17.583], [6.011, 3.068, 14.734], [2.569, 6.43, 17.389], [8.062, 1.176, 21.406], [0.326, -0.575, 23.168], [6.948, 6.425, 21.696], [6.767, 2.93, 19.545], [3.134, 6.423, 23.22], [9.533, 8.175, 22.805], [5.385, 4.536, 19.141], [8.061, 8.177, 21.418], [2.807, 4.674, 21.404], [5.967, 1.339, 15.612], [0.289, 1.174, 21.212], [4.528, 1.462, 17.038], [6.569, -0.518, 19.577], [0.281, 4.678, 21.216], [2.813, 1.172, 21.411], [5.575, 2.93, 23.168], [5.581, 1.181, 18.891], [3.135, -0.579, 23.224], [5.558, 8.312, 19.074], [6.794, 6.464, 12.6], [0.344, 2.597, 14.676], [1.224, 4.186, 17.282], [6.949, -0.574, 21.701], [6.616, 8.059, 17.393], [8.06, 4.676, 21.415], [5.574, 6.42, 23.164], [7.78, 6.386, 17.367], [6.946, 2.927, 21.696], [4.816, 4.72, 14.883], [4.281, 1.174, 22.8], [1.396, 8.187, 12.07], [5.535, 1.18, 21.217], [8.922, 5.053, 18.48], [0.325, 6.426, 23.178], [5.536, 8.169, 21.211], [1.697, 2.923, 21.695], [1.698, -0.578, 21.697], [1.122, 6.422, 16.041], [1.957, 0.916, 17.669], [-0.266, 7.849, 15.814], [9.634, 2.692, 18.834], [5.215, 7.755, 15.934], [7.05, 9.36, 12.867], [3.848, 6.315, 15.782], [-0.037, 9.736, 15.1], [10.204, 1.549, 10.854], [8.792, 2.63, 13.893], [8.72, 9.829, 13.883], [2.65, -0.068, 13.853], [6.455, 6.152, 15.39], [3.517, 3.61, 15.887], [0.949, 0.741, 14.274], [1.682, -0.585, 19.653], [0.338, 4.598, 15.307], [4.108, -0.481, 18.715], [4.438, 5.516, 13.095], [0.297, 1.151, 19.151], [4.867, 8.049, 13.474], [6.994, 1.472, 17.373]]}, "run_times": ["melt and quench of 2 cells with the learned potential PET-MAD, 64 runs (166 atoms): 2,042 to 5,586 s each on 4 vCPUs (AMD EPYC, Intel Xeon).", "r²SCAN relaxation, 128 runs (166 atoms): 121 to 901 s each on 16 vCPUs (AMD EPYC, Intel Xeon).", "HSE06 single point, 4 runs (166 atoms): 577 to 1,641 s each on 16 vCPUs (AMD EPYC, Intel Xeon)."]}